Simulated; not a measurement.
{"formula": "Ba3SrTa2O9", "space_group": "P6_3/mmc", "property": "large polarons", "method": {"name": "r²SCAN, by Fröhlich's model and Feynman's solution of it, from the band masses, the Born charges and the vibrations at Γ", "program": "dft", "known_error": "In our tests on six simple semiconductors and halides, the electrons' coupling lay within 20% of the value that follows from measurements in five (listed by Devreese, arXiv:cond-mat/0004497) and was half of it in CuCl (whose measured phonon we took from memory), and holes, edges of d or f bands and compounds of Pb, Bi or Po weren't tested."}, "notes": ["Spin–orbit coupling is left out. Where an edge is made of the levels of Ta, other than s levels, it can change that carrier's mass severalfold, and the other values change with the mass.", "Masses are in electron masses, at the polar phonons' energy from each band edge, and α is the Fröhlich coupling. The model leaves out short-range forces, which can trap a carrier whatever its α.", "The remaining notes are on the crystal's structure and ground state.", "A real form can lie above another if it is made at high pressure or temperature. DFT can also misrank two forms, as r²SCAN puts rutile above anatase, and hcp Co above bcc.", "In a wide-gap oxide of Ti, V, Nb, Ta, Mo or W, the gap in r²SCAN is typically 0 to 15% below the measured edge of absorption, by our tests."], "caution": "Some of these results are doubtful; see the notes after them.", "values": {"electron_frohlich_coupling": null, "electron_polaron_binding_meV": null, "electron_polaron_mass_m_e": null, "hole_frohlich_coupling": null, "hole_polaron_binding_meV": null, "hole_polaron_mass_m_e": null, "mean_longitudinal_polar_phonon_meV": null}, "structure": {"cell": {"a": 6.025, "c": 15.852}, "sites": [["Ba", "2b", 0, 0, 0.25], ["Ba", "4f", "1/3", "2/3", 0.1237], ["Sr", "2a", 0, 0, 0], ["Ta", "4f", "1/3", "2/3", 0.6564], ["O", "6h", 0.5178, 0.0356, 0.25], ["O", "12k", 0.1731, 0.3462, 0.6021]], "relaxed_in": "r²SCAN", "starting_structure": "a calculated one from the Materials Project"}, "ground_state": {"method": "r²SCAN", "program": "dft", "energy_above_hull_meV_per_atom": 15, "magnetic_order": "none"}, "notes_on_the_results": {"notes": ["A vibration at Γ is imaginary, at 121i cm⁻¹, so the crystal would distort. That vibration's kinetic energy is 100% O.", "ε∞ is 3.70. What follows is for the undistorted crystal, and leaves out any vibration that stays imaginary with the long wave's own field. By the others, 1/ε∞ − 1/ε₀, as a mean over directions, is 0.237. The longitudinal polar modes that screen most lie between 16 and 96 meV. One mean stands for them only roughly. Of all this, only ε∞ counts as a value.", "Electrons, at Γ: the conductivity mass is 1.5, and α uses ⟨√m⟩² = 1.5. Summed over the polar modes, α is 5.39, and with a mean phonon of 45 meV the length √(ħ/2mω) is 7.5 Å. The polaron is bound by 262 meV, and its mass is 7.4. None of these numbers for the electrons counts as a value, since the crystal would distort, and since in r²SCAN another valley at M, or a flat stretch of the band, lies within 0.05 eV of their edge, and the model leaves that out.", "Holes, at Γ: the conductivity mass is 3.1, and α uses ⟨√m⟩² = 4.1, over 2 bands. Summed over the polar modes, α is 8.73, and with a mean phonon of 45 meV the length √(ħ/2mω) is 4.6 Å. The polaron is bound by 491 meV, and its mass is 970. With the band's anisotropy, the coupling is taken to add to the polaron's mass as α = 12.28 would in a round band. The bands' mixing, which is left out, would make the polaron heavier. By direction and band, the masses run from about 2.0 to 48 or more, so one mass stands for them only roughly. The polaron's binding and mass are unsure, since so strongly coupled a carrier may well trap itself and hop, which a large polaron's model doesn't describe. None of these numbers for the holes counts as a value, since the crystal would distort.", "The remaining notes are on the crystal's structure and ground state.", "The crystal lies 15 meV per atom above another structure of this formula, a measured one (COD 2020162) in space group P6_3/m."]}, "run_times": {"this_property": ["r²SCAN DFPT Γ-point phonons, permittivity and Born charges with their ground state (30 atoms, 32 k-points, further k-points of its own for the field's response): 1.9 min on 16 vCPUs (AMD EPYC).", "r²SCAN single point with band energies, 4 runs (30 atoms, 32 k-points): from 11 s (bands at 15 k-points) to 17 s (bands at 42 k-points) on 16 vCPUs (AMD EPYC), summing to 50 s.", "Together these used 44 vCPU-minutes."]}}